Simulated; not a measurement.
{"formula": "Nd2TeO6", "space_group": "P2_12_12_1", "property": "band gap under pressure", "method": {"name": "r²SCAN, from cells of slightly less and more volume with the shape and atoms relaxed, at 0 K", "program": "our DFT code", "known_error": "In our tests of r²SCAN on nine mostly stiff crystals without moments, the gap's dE/d ln V was on average 1.0 eV from the measured one and its dE/dP 7 meV per GPa, though a soft crystal's error per GPa can be many times that; none of those tests used our PAW files with 4f in the core."}, "notes": ["With 4f held in the core, the band edges are those of the other electrons, and the real crystal may have a 4f level between them.", "The slopes leave out spin–orbit coupling, which can change them.", "The remaining notes are on the crystal's structure and ground state.", "Nd is calculated as trivalent, with its 4f electrons held in the core, so their moment and levels are left out. Its PAW file is pslibrary's, regenerated with an added f projector that was set by agreement with VASP.", "The gap in r²SCAN is usually too narrow, but the 4f levels that are left out, above all Pr's and Tb's, can really lie inside a wide gap, and make the real one narrower still.", "The ground state's values with spin–orbit coupling are our DFT code's without it, plus the changes that VASP finds in r²SCAN, since our DFT code can't add it with our PAW files that hold 4f electrons in the core."], "caution": "The crystal's structure or ground state is in some doubt; see the notes after the results.", "values": {"gap_slope_with_pressure_meV_per_GPa": 42.9, "gap_slope_with_log_volume_eV": -5.51, "least_direct_gap_slope_with_log_volume_eV": -5.82, "hydrostatic_bulk_modulus_GPa": 128}, "structure": {"cell": {"a": 5.445, "b": 9.352, "c": 10.219}, "sites": [["Nd", "4a", 0.0263, 0.1043, 0.4594], ["Nd", "4a", 0.0333, 0.2173, 0.8627], ["Te", "4a", 0.0423, 0.4954, 0.3565], ["O", "4a", 0.0687, 0.8511, 0.0229], ["O", "4a", 0.1651, 0.946, 0.2862], ["O", "4a", 0.1795, 0.6362, 0.2429], ["O", "4a", 0.1925, 0.6378, 0.8236], ["O", "4a", 0.2199, 0.1112, 0.0661], ["O", "4a", 0.2478, 0.5857, 0.4908]], "relaxed_in": "r²SCAN", "starting_structure": "a measured one from the Crystallography Open Database"}, "ground_state": {"method": "r²SCAN", "program": "our DFT code", "energy_above_hull_meV_per_atom": 0, "band_gap_eV": 3.94, "band_gap_with_spin_orbit_eV": 3.94, "magnetic_order_without_4f_moments": "none"}, "notes_on_the_results": {"notes": ["With 2% less and more volume (steps of 0.02 in ln V), and the shape and atoms relaxed, the pressure changes by +2.66 and −2.48 GPa, which is a bulk modulus of 128 GPa. Each 1% of volume changes a by 0.25%, b by 0.37% and c by 0.38%.", "The r²SCAN gap changes by +110 meV when squeezed and by −110 meV when stretched, so dE/d ln V is −5.51 eV and dE/dP is 42.9 meV per GPa.", "The least direct gap changes by +117 meV when squeezed and by −116 meV when stretched, so its dE/d ln V is −5.82 eV and its dE/dP is 45.3 meV per GPa.", "The remaining notes are on the crystal's structure and ground state.", "Learned potentials relaxed some other structures of this formula and put them higher, and DFT didn't calculate them, so one may still be lower."]}, "run_times": {"this_property": ["Our DFT code, r²SCAN relaxation in a fixed cell, 6 runs (36 atoms, 90 k-points): from 81 s (3 steps) to 2.1 min (5 steps) on 16 vCPUs (Intel Xeon), summing to 11 min.", "Our DFT code, r²SCAN single point with band energies, 3 runs (36 atoms, 24 k-points): from 25 s (bands at 54 k-points) to 83 s (bands at 66 k-points) on 16 vCPUs, summing to 2.9 min.", "Together these used 3.6 vCPU-hours."]}}